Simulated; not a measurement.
{"formula": "TlN2F", "space_group": "Cm", "property": "effective masses", "method": {"name": "r²SCAN+rVV10 without spin–orbit coupling or phonons, as the bare bands' conductivity masses, averaged over each edge's carriers at 300 K", "program": "The DFT code and BoltzTraP2 26.3.1", "known_error": "In our tests against HSE06 with spin–orbit coupling, r²SCAN's mean masses were 8% off for the electrons of 12 semiconductors and 13% off for the holes of nine, which were mostly too light."}, "notes": ["The layers lie in the ab plane.", "A carrier's mass is the harmonic mean over directions.", "The distance to the next band is the least at one k-point, among the states within 0.1 eV of the edge.", "Spin–orbit coupling on its heavy atoms can change the masses markedly.", "Values are capped at 50 mₑ. A heavier mass is only rough, and the interpolation's noise can make it far too light.", "Coordinates of k are in the reciprocal axes of the conventional cell.", "The remaining notes are on the crystal's structure and ground state.", "Without spin–orbit coupling, the gap in r²SCAN+rVV10 of a halide of Tl or Pb is typically about 10% too narrow.", "With spin–orbit coupling a gap in r²SCAN+rVV10 is usually too narrow, so it needn't be nearer the real one than the gap without."], "structure": {"cell": {"a": 6.623, "b": 3.778, "c": 7.104, "beta": 98.64}, "sites": [["Tl", "2a", 0, 0, 0], ["N", "2a", 0.1369, 0, 0.4592], ["N", "2a", 0.2659, 0, 0.5751], ["F", "2a", 0.6954, 0, 0.1583]], "relaxed_in": "r²SCAN+rVV10", "starting_structure": "a calculated one from the Alexandria database"}, "values": {"electron_mass_mₑ": 0.62, "electron_masses_by_direction_mₑ": {"at 3° from a": 0.35, "along b": 0.87, "at 3° from the normal to the ab plane": 1.2}, "electron_mass_within_layers_mₑ": 0.5, "electron_density_of_states_mass_mₑ": 0.72, "effective_density_of_conduction_states_at_300_K_per_cm3": 1.5e+19, "conduction_bottom_at": "zone-boundary point k = (1, 0, 0)", "distance_to_the_next_conduction_band_eV": 1.57, "hole_mass_mₑ": 2.2, "hole_masses_by_direction_mₑ": {"along a": 1.4, "along b": 1.5, "normal to the ab plane": "over 50"}, "hole_mass_within_layers_mₑ": 1.5, "hole_density_of_states_mass_mₑ": 6.1, "effective_density_of_valence_states_at_300_K_per_cm3": 3.8e+20, "valence_top_at": "near k = (0, 0.66, 0)", "distance_to_the_next_valence_band_eV": 2.26}, "ground_state": {"method": "r²SCAN+rVV10", "program": "dft", "energy_above_hull_meV_per_atom": 106, "magnetic_order": "none"}, "notes_on_the_results": {"notes": ["Holes, whose edge lies at a point near k = (0, 0.66, 0): 1.45 mₑ along a, 1.52 along b and 82 normal to the ab plane, with a harmonic mean of 2.21. Within the layers the mass runs from 1.45 mₑ along a to 1.52 along b, with a harmonic mean of 1.49. Their density-of-states mass, with all bands and valleys, is 6.11 mₑ. At the edge's own wavevector, the next band lies 2.37 eV lower. Among the states within 0.1 eV of the edge, that vertical distance falls to about 2.26 eV.", "The remaining notes are on the crystal's structure and ground state.", "The crystal's relaxation began in space group P1 with 4 atoms in the primitive cell, and ended within 0.03 Å of the higher symmetry of space group Cm."]}, "run_times": {"this_property": ["r²SCAN+rVV10 single point with band energies, 6 runs (4 atoms, 108 k-points): from 9 s (bands at 1 k-point) to 32 s (bands at 264 k-points) on 4 vCPUs (Intel Xeon), summing to 2.0 min.", "BoltzTraP2, band interpolation and Boltzmann transport (4 atoms, 2 bands, 814 irreducible k-points): 21 s on 4 vCPUs (Intel Xeon).", "Together these used 9.3 vCPU-minutes."]}}